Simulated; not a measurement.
{"formula": "CuScTiS4", "space_group": "Imma", "property": "orbital make-up of the electronic states", "method": {"name": "r²SCAN, with Löwdin's projections of the states", "program": "our DFT code", "known_error": "In our tests on 61 crystals, our DFT code and VASP agreed within 0.05 eV on a centre and 1 point on a share nine times in ten, but another choice of orbitals often changes a share by 10 to 60% of itself, and typically moves a centre by 0.1 eV, or by 0.3 for an early metal's d and 0.7 for a metal's p."}, "notes": ["Our DFT code projects the states on free atoms' orbitals, made orthogonal by Löwdin's method, and our own script averages over energy, so counts and shares are approximate.", "A shell's centre is the mean energy of the middle 80% of its filled states, over all its element's atoms, and its marks are the means around their 10% and 90% points. Its count includes its share of the bonds, so a formally empty shell has one too.", "Energies are from the Fermi level, and states are counted down to −12 eV, or −17 for Sc 3d, Ti 3d and S 3p. A shell may have gaps between its marks, so its centre is a mean and needn't be a level. Weight in a distant band can pull a mark far out, and the centre too.", "Densities of states are of both spins, and are converged to about 5%, except beside narrow peaks and in dips. Those at the Fermi level are averaged over about 0.1 eV, so beside a steep edge they take in its tail.", "The rest of the states lies in shells that aren't named, such as most elements' outer s, or in no orbital, as between the atoms. Most metals' empty p shells aren't projected on, so their neighbours' counts and shares take in part of that weight.", "The d shell of Sc is wide enough to take in part of the neighbours' states, so its weight in the filled states and at the Fermi level can be too high.", "The remaining notes are on the crystal's structure and ground state.", "r²SCAN puts Cu's and Ag's filled d levels too high, so such a compound's gap is typically 0.6 to 1.1 eV too narrow, and can close."], "structure": {"cell": {"a": 7.133, "b": 7.26, "c": 10.209}, "sites": [["Cu", "4e", 0, 0.25, 0.6242], ["Sc", "4a", 0, 0, 0], ["Ti", "4c", 0.25, 0.25, 0.25], ["S", "8h", 0, 0.015, 0.2517], ["S", "8i", 0.2489, 0.25, 0.0122]], "relaxed_in": "r²SCAN", "starting_structure": "a calculated one from the Alexandria database"}, "values": {"filled_shells": {"Cu 3d": {"electrons_per_atom": 9.7, "centre_eV": -2.02, "lower_mark_eV": -3.9, "upper_mark_eV": -0.9}, "Sc 3d": {"electrons_per_atom": 1.7, "centre_eV": null, "lower_mark_eV": null, "upper_mark_eV": -1.1}, "Ti 3d": {"electrons_per_atom": 2.6, "centre_eV": -3.33, "lower_mark_eV": null, "upper_mark_eV": -1.1}, "S 3p": {"electrons_per_atom": 4.8, "centre_eV": -3.42, "lower_mark_eV": -5.1, "upper_mark_eV": -1.3}}, "states_at_the_fermi_level_per_eV_per_atom": 0.03, "mean_states_per_eV_per_atom_in_ranges_from_the_fermi_level": {"−1.5 to 0 eV": 0.66, "−0.3 to 0 eV": 0.075, "0 to 0.3 eV": 0.076, "0 to 1.5 eV": 0.56}, "shares_at_the_fermi_level_percent": {"S 3p": 41, "Ti 3d": 29, "Cu 3d": 19, "Sc 3d": 4, "the rest": 6}, "states_at_the_fermi_level_per_eV_per_atom_of_its_element": {"Cu 3d": 0.041, "Sc 3d": 0.008, "Ti 3d": 0.061, "S 3p": 0.022}}, "ground_state": {"method": "r²SCAN", "program": "our DFT code", "energy_above_hull_meV_per_atom": 0, "magnetic_order": "none"}, "notes_on_the_results": {"notes": ["Part of Sc 3d lies far down, among the s bands, which pull its lower mark down to −10.3 eV, and can pull its centre too, which comes out at −3.51 eV, so neither is given as a value.", "Part of Ti 3d lies far down, among the s bands, which pull its lower mark down to −7.9 eV, so that isn't given as a value.", "Within 1.5 eV of the Fermi level the density of states, per eV and atom and averaged over about 0.1 eV, is highest (1.30) at the lower end of that range. Within 1.5 eV of the Fermi level it is lowest (0.030) at the Fermi level."]}, "run_times": {"this_property": ["Our DFT code, r²SCAN single point with density of states (14 atoms, 7×7×7 k-mesh, 13×13×13 k-mesh for the density of states): 52 s on 16 vCPUs (AMD EPYC)."]}}